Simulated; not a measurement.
{"formula": "Cs6Fe3Br14", "space_group": "P1", "property": "Bader charges", "method": {"name": "r²SCAN+U+rVV10 (U = 2.5 eV on Fe), with Bader's analysis of the density", "program": "our DFT code", "known_error": "In our tests on over 100 crystals, our DFT code's and VASP's mean charges of an element differed by 0.01 e in the median, and by about 0.3 e at most, in perchlorates, where our DFT code's match a calculation with all the electrons."}, "notes": ["Sites are numbered by element in the order of the structure's list, and are given only where an element's atoms differ by 0.05 e or more.", "A Bader charge is not an oxidation state: in a salt it's usually smaller, and in an alloy it also counts how the atoms share the space.", "Our own script averages the atoms' charges, and gives any maximum of the density on a bond between two like atoms of a non-metal or metalloid to those atoms.", "The remaining notes are on the crystal's structure and ground state.", "In our tests on five chlorides and bromides, the gap in r²SCAN with a U was up to 1.5 eV too narrow.", "r²SCAN+U+rVV10 can choose the wrong magnetic order, or give one to a crystal that really has none.", "With a U, an order of the d orbitals can distort a crystal far more than it really does."], "caution": "The crystal's structure or ground state is in some doubt; see the notes after the results.", "structure": {"cell": {"a": 6.475, "b": 12.596, "c": 12.653, "alpha": 60.22, "beta": 89.46, "gamma": 89.6}, "sites": [["Cs", "1a", 0, 0, 0], ["Cs", "1a", 0.0015, 0.4873, 0.4099], ["Cs", "1a", 0.4468, 0.2242, 0.1362], ["Cs", "1a", 0.4508, 0.7279, 0.5372], ["Cs", "1a", 0.4705, 0.1254, 0.6299], ["Cs", "1a", 0.9975, 0.5941, 0.8937], ["Fe", "1a", 0.017, 0.0247, 0.434], ["Fe", "1a", 0.5361, 0.6916, 0.1035], ["Fe", "1a", 0.7233, 0.3595, 0.7686], ["Br", "1a", 0.1206, 0.895, 0.6494], ["Br", "1a", 0.1236, 0.9446, 0.2987], ["Br", "1a", 0.1263, 0.2376, 0.363], ["Br", "1a", 0.1711, 0.6907, 0.1029], ["Br", "1a", 0.4977, 0.4841, 0.8395], ["Br", "1a", 0.5012, 0.1648, 0.8912], ["Br", "1a", 0.5024, 0.4292, 0.5749], ["Br", "1a", 0.6386, 0.0249, 0.4282], ["Br", "1a", 0.6459, 0.7644, 0.2326], ["Br", "1a", 0.6485, 0.8228, 0.9022], ["Br", "1a", 0.6528, 0.4901, 0.1744], ["Br", "1a", 0.9423, 0.2916, 0.962], ["Br", "1a", 0.9439, 0.554, 0.6439], ["Br", "1a", 0.9516, 0.2358, 0.7004]], "relaxed_in": "r²SCAN+U+rVV10 (U = 2.5 eV on Fe)", "starting_structure": "a calculated one from the Alexandria database"}, "values": {"mean_charges_e": {"Cs": 0.85, "Fe": 1.37, "Br": -0.66}, "charges_of_unlike_sites_e": {"Fe1": 1.2, "Fe2": 1.42, "Fe3": 1.51, "Br1": -0.73, "Br2": -0.72, "Br3": -0.73, "Br4": -0.59, "Br5": -0.68, "Br6": -0.67, "Br7": -0.67, "Br8": -0.72, "Br9": -0.57, "Br10": -0.57, "Br11": -0.57, "Br12": -0.67, "Br13": -0.67, "Br14": -0.66}, "mean_basin_volumes_Å3": {"Cs": 38.5, "Fe": 12.5, "Br": 41.8}}, "ground_state": {"method": "r²SCAN+U+rVV10", "program": "our DFT code", "energy_above_hull_meV_per_atom": 52, "magnetic_order": "ferrimagnetic", "kind_of_order_is_decided_in_this_method": false}, "notes_on_the_results": {"notes": ["The basins leave out 5% of the cell, where the density is under 0.001 electrons per bohr³.", "The remaining notes are on the crystal's structure and ground state.", "The crystal's relaxation began in space group P3 with 23 atoms in the primitive cell, and didn't keep that symmetry.", "The magnetic order is undecided, since the lowest states are too close to rank with confidence."]}, "run_times": {"this_property": ["Our DFT code, r²SCAN+U+rVV10 single point with Bader charges (23 atoms, 64 k-points, spin-polarised): 6.8 min on 16 vCPUs (Intel Xeon)."]}}